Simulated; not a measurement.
{"formula": "SrNi12B6", "space_group": "R-3m", "property": "relaxed structure and formation energy", "method": {"name": "r²SCAN", "program": "dft", "known_error": "On alloys and other crystals with few anions or none in our tests, it missed measured formation enthalpies by 0.05 eV per atom and volumes by 1.5% on average. Its competing phases and elements may have used one too. Put on one zero, their energies agreed within 0.13 meV per atom in nine of ten, but about one magnetic run in fifty ended in another state."}, "notes": ["A learned potential took the relaxation's first steps, and DFT finished it. No distortion of lower symmetry was looked for, except any that an order of spins or orbitals brings, so the crystal may be unstable against one.", "The hull is built from a list of measured and predicted phases of these elements, in the same method. Most of those were relaxed by a learned potential and then loosely by DFT, which in a few left the potential's cell as it was.", "In our tests the cohesive energies of 22 transition metals missed by 0.4 eV per atom on average, and a compound carries its elements' errors in proportion.", "The states at the Fermi level are averaged over about 0.1 eV.", "A label such as Ni1 counts that element's sites, in the structure's order.", "Our list of phases has no other structure of this formula, so none was compared."], "structure": {"cell": {"a": 9.517, "c": 7.368}, "sites": [["Sr", "3a", 0, 0, 0], ["Ni", "18g", 0.368, 0, 0.5], ["Ni", "18h", 0.0911, 0.9089, 0.3705], ["B", "18h", 0.1414, 0.8586, 0.626]], "relaxed_in": "r²SCAN", "before_relaxation": {"source": "a measured one from the Crystallography Open Database", "space_group": "R-3m", "cell": {"a": 9.59, "c": 7.455}, "sites": [["Sr", "3a", 0, 0, 0], ["Ni", "18g", 0.3684, 0, 0.5], ["Ni", "18h", 0.0905, 0.9095, 0.3688], ["B", "18h", 0.1421, 0.8579, 0.6246]]}}, "values": {"formation_energy_eV_per_atom": -0.351, "energy_above_hull_meV_per_atom": 0, "cohesive_energy_eV_per_atom": 5.34, "band_gap_eV": 0.0, "states_at_fermi_level_per_eV_per_atom": 0.47, "unenhanced_sommerfeld_coefficient_mJ_per_K2_per_mol_of_atoms": 1.11, "density_g_per_cm3": 7.39, "volume_Å3_per_atom": 10.14, "magnetic_order": "none", "dimensions_of_bonding": 3, "is_polar": false, "nearest_neighbours_Å": {"Ni–B": 2.02, "Sr–Ni": 3.12}, "neighbours": {"Sr": "18 Ni (6 at 3.12 and 12 at 3.26 Å) and 6 B at 3.18 Å [6 more B at 3.61 Å]", "Ni1": "4 B (2 at 2.02 and 2 at 2.10 Å), 7 Ni (2 at 2.50, 3 at 2.51 and 2 at 2.52 Å) and 2 Sr at 3.26 Å", "Ni2": "3 B (2 at 2.05 and 1 at 2.06 Å), 9 Ni at 2.43 to 2.60 Å and 1 Sr at 3.12 Å", "B": "7 Ni at 2.02 to 2.10 Å and 1 Sr at 3.18 Å [BNi₇Sr square antiprism]"}, "lowest_mixture_of_other_formulas": [{"formula": "Ni3B", "space_group": "Pnma", "share_of_atoms": 0.421, "formation_energy_eV_per_atom": -0.241, "structure_is_from": "the Materials Project"}, {"formula": "Ni2B", "space_group": "I4/mcm", "share_of_atoms": 0.316, "formation_energy_eV_per_atom": -0.288, "structure_is_from": "the Materials Project"}, {"formula": "SrNi2B2", "space_group": "Cmcm", "share_of_atoms": 0.263, "formation_energy_eV_per_atom": -0.393, "structure_is_by_analogy": true}], "energy_above_that_mixture_meV_per_atom": -55}, "measured": ["Measured at an unlisted temperature: a = 9.590 Å and c = 7.455 Å (Zeitschrift für Kristallographie 151, 121, 1980; COD 8103490). The relaxed volume is 2.7% smaller. In the measured cell, the relaxed fractional coordinates put every atom within 0.02 Å of its measured place.", "Measured: volume 10.42 Å³/atom (diffraction)."], "notes_on_the_results": {"notes": ["The formation energy is relative to fcc Sr (ferromagnetic in r²SCAN, unlike the real metal; the moments lower it by about 8 meV per atom), ferromagnetic fcc Ni and α-rhombohedral B.", "The relaxed crystal is itself among the listed phases, one from the Materials Project, and the Materials Project or the COD lists a sample in its space group.", "No lower state came from starting with parallel or opposed spins."]}, "run_times": {"relaxation_and_ground_state": ["r²SCAN single point, 7 runs (19 atoms): from 11 s (6×6×6 k-mesh, light settings) to 42 s (176 k-points, spin-polarised, light settings) on 4 vCPUs (AMD EPYC), summing to 2.6 min.", "r²SCAN single point, 5 runs: from 10 s (19 atoms, 8×8×8 k-mesh) to 25 s (38 atoms, 108 k-points, spin-polarised, light settings) on 16 vCPUs (AMD EPYC), summing to 90 s.", "r²SCAN relaxation (19 atoms, 6×6×6 k-mesh, 4 steps): 10 s on 16 vCPUs (AMD EPYC).", "r²SCAN single point with band energies (19 atoms, 208 k-points, bands at 164 k-points): 14 s on 16 vCPUs (AMD EPYC).", "Together these used 41 vCPU-minutes."]}}